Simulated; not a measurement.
{"formula": "NiTi2O2(PO4)2", "space_group": "P2_1/c", "property": "band gap and magnetic moments under pressure", "method": {"name": "r²SCAN+U (U = 2.4 eV on Ni and 1.4 eV on Ti), from cells of slightly less and more volume with the shape and atoms relaxed, at 0 K", "program": "dft", "known_error": "In our tests of r²SCAN on nine mostly stiff crystals without moments, the gap's dE/d ln V was on average 1.0 eV from the measured one and its dE/dP 7 meV per GPa, though a soft crystal's error per GPa can be many times that, and those tests say nothing of a magnet's slopes."}, "notes": ["The remaining notes are on the crystal's structure and ground state.", "A crystal with this formula and space group has been made, but this one began from another, predicted structure, and needn't have the same arrangement of atoms.", "In our tests on oxides of divalent Mn or Ni, the gap in r²SCAN with a U was mostly too narrow, by up to 1.8 eV.", "r²SCAN+U can choose the wrong magnetic order, or give one to a crystal that really has none."], "caution": "The crystal's structure or ground state is in some doubt; see the notes after the results.", "structure": {"cell": {"a": 6.464, "b": 7.334, "c": 7.293, "beta": 90.91}, "sites": [["Ni", "2a", 0, 0, 0], ["Ti", "4e", 0.2612, 0.2234, 0.3421], ["P", "4e", 0.2458, 0.6258, 0.1289], ["O", "4e", 0.0616, 0.743, 0.6263], ["O", "4e", 0.2239, 0.0016, 0.7965], ["O", "4e", 0.2249, 0.1623, 0.1119], ["O", "4e", 0.2474, 0.5119, 0.9528], ["O", "4e", 0.4446, 0.7374, 0.1434]], "relaxed_in": "r²SCAN+U (U = 2.4 eV on Ni and 1.4 eV on Ti)", "starting_structure": "a calculated one from the Alexandria database"}, "values": {"gap_slope_with_pressure_meV_per_GPa": -21.4, "gap_slope_with_log_volume_eV": 2.42, "least_direct_gap_slope_with_log_volume_eV": 2.45, "log_moment_slope_with_log_volume": -0.02, "hydrostatic_bulk_modulus_GPa": 113}, "ground_state": {"method": "r²SCAN+U", "program": "dft", "energy_above_hull_meV_per_atom": 0, "band_gap_eV": 3.41, "magnetic_order": "ferromagnetic", "kind_of_order_is_decided_in_this_method": false}, "notes_on_the_results": {"notes": ["With 2% less and more volume (steps of 0.02 in ln V), and the shape and atoms relaxed, in the same magnetic order, the pressure changes by +2.38 and −2.14 GPa, which is a bulk modulus of 113 GPa. Each 1% of volume changes a by 0.16%, b by 0.39% and c by 0.45%, and the angles too.", "The r²SCAN+U gap changes by −48 meV when squeezed and by +49 meV when stretched, so dE/d ln V is 2.42 eV and dE/dP is −21.4 meV per GPa.", "The least direct gap changes by −48 meV when squeezed and by +50 meV when stretched, so its dE/d ln V is 2.45 eV and its dE/dP is −21.6 meV per GPa.", "The integral of the spin density's size, which is 0.14 μB per atom, changes by +0.03% when squeezed and by −0.04% when stretched, so d ln m/d ln V is −0.02. The net moment doesn't change.", "The remaining notes are on the crystal's structure and ground state.", "The magnetic order is undecided, since the lowest states are too close to rank with confidence.", "The gap depends on the order: in r²SCAN+U and on the same k-points, another state, with opposed spins and no net moment, has a gap that is 0.08 eV wider."]}, "run_times": {"this_property": ["r²SCAN+U relaxation in a fixed cell, 9 runs (30 atoms, 108 k-points, spin-polarised): from 64 s (4 steps) to 2.0 min (6 steps) on 16 vCPUs, summing to 13 min.", "r²SCAN+U single point with band energies, 3 runs (30 atoms, 108 k-points, bands at 59 k-points, spin-polarised): 45 to 52 s each on 16 vCPUs (AMD EPYC), summing to 2.5 min.", "Together these used 4.2 vCPU-hours."]}}